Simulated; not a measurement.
{"formula": "TiGeO4", "space_group": "P2_1/c", "property": "effective masses", "method": {"name": "r²SCAN without spin–orbit coupling or phonons, as the bare bands' conductivity masses, averaged over each edge's carriers at 300 K", "program": "The DFT code and BoltzTraP2 26.3.1", "known_error": "In our tests against HSE06 with spin–orbit coupling, r²SCAN's mean masses were 8% off for the electrons of 12 semiconductors and 13% off for the holes of nine, which were mostly too light."}, "notes": ["A carrier's mass is the harmonic mean over directions.", "The distance to the next band is the least at one k-point, among the states within 0.1 eV of the edge.", "The remaining notes are on the crystal's structure and ground state.", "The gap in r²SCAN is typically 20 to 30% too narrow, by our tests."], "values": {"electron_mass_mₑ": 1.5, "electron_masses_by_direction_mₑ": {"at 18° from the normal to the bc plane": 0.84, "at 18° from c": 2.3, "along b": 2.4}, "electron_density_of_states_mass_mₑ": 1.5, "effective_density_of_conduction_states_at_300_K_per_cm3": 4.8e+19, "conduction_bottom_at": "Γ", "distance_to_the_next_conduction_band_eV": 0.2, "hole_mass_mₑ": 1.7, "hole_masses_by_direction_mₑ": {"along b": 1.5, "at 29° from a": 1.5, "at 29° from the normal to the ab plane": 2.2}, "hole_density_of_states_mass_mₑ": 1.7, "effective_density_of_valence_states_at_300_K_per_cm3": 5.6e+19, "valence_top_at": "Γ", "distance_to_the_next_valence_band_eV": 0.6}, "structure": {"cell": {"a": 5.373, "b": 4.492, "c": 5.347, "beta": 113.47}, "sites": [["Ti", "2a", 0, 0, 0], ["Ge", "2d", 0.5, 0, 0.5], ["O", "4e", 0.1603, 0.1864, 0.3554], ["O", "4e", 0.3534, 0.7023, 0.6571]], "relaxed_in": "r²SCAN", "starting_structure": "a calculated one from the Alexandria database"}, "ground_state": {"method": "r²SCAN", "program": "dft", "energy_above_hull_meV_per_atom": 46, "magnetic_order": "none"}, "run_times": {"this_property": ["r²SCAN single point with band energies (12 atoms, 72 k-points, bands at 131 k-points): 10 s on 4 vCPUs (AMD EPYC).", "r²SCAN single point with band energies, 4 runs (12 atoms, 72 k-points): from 5 s (bands at 213 k-points) to 10 s (bands at 277 k-points) on 16 vCPUs (AMD EPYC), summing to 29 s.", "BoltzTraP2, band interpolation and Boltzmann transport (12 atoms, 3 bands, 601 irreducible k-points): 8 s on 4 vCPUs (Intel Xeon).", "Together these used 8.9 vCPU-minutes."]}}